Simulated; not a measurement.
{"step": "AlI2* + NiCl2* → AlClI2* + NiCl*", "face": "Ni₂Al₃(10-11)", "about": "Part of a network of reactions for the thermal atomic layer deposition of Ni2Al3 on itself. The slab was cut from the crystal at rev-vdW-DF2's lattice (a = 4.023, c = 4.895 Å), and is 8.5 Å thick, with its lowest 56% of atoms held and Al outermost. In rev-vdW-DF2 it had the lowest surface energy of 27 endings of 9 low-index faces that aren't polar, each in its smallest cell, at chemical potentials midway between those of the film's equilibria with its two neighbouring solids. In rev-vdW-DF2's tests of this slab with Cl, CO and an adatom, a finer k-mesh than the energies' moved an energy of adsorption by up to 0.01 eV (0.9%), a wider cell (where the site was the same) by 0.01 eV (0.9%), and more held layers by 0.04 eV (2.9%), where the percentages are of those energies' mean size.", "method": "Plane-wave PAW DFT in our DFT code. rev-vdW-DF2 made the structures and vibrations, from starts that learned potentials proposed, and r²SCAN+rVV10, optB88-vdW and RPBE are single points on those structures. optB88-vdW is close kin to rev-vdW-DF2, so their agreement shows little, and RPBE has no dispersion, so it binds large fragments too weakly. A star marks what is adsorbed. Each fragment is alone in its cell on a clean face, where a film that grows is crowded and rough. Energies are electronic, with no zero-point energy unless they say so. The slab is Al60Ni30, with its lowest 50 atoms held, in a cell of 1.21 nm² by 25 Å, with a dipole correction. Its k-mesh is 2×2 shifted for structures and 3×3 for energies, which are extrapolated from a Gaussian smearing of 0.2 eV. Each energy had a search for lower electronic states. rev-vdW-DF2's also tested for a magnet, and the other methods have spin only where it found one. Wavenumbers are with the slab held still, so by the reduced mass the stretch of a bond to one of its atoms is too low, by up to about half where that atom is much the lighter. Reactants and products are each at their lowest found, and apart, from runs that aren't among those timed here. For a metal complex that any cycle doses, a whole silane, H2, O2, O3 and N2O, that is only among the forms in which it lands from the gas. Atoms count as bonded within 1.22 times the sum of their covalent radii plus 0.1 Å, and hollows of different stacking aren't told apart.", "search": "The learned potential PET-MAD began 36 scans and 80 guesses with the bonds half made, and refined the lowest, which it also tried at 24 other places. Another learned potential climbed from 32 copies of the lowest tops. DFT tried 1 of the lowest paths, and a lower one may exist. Moves between sites and conformers are taken to be faster than the step. One calculator jumped between all these structures, which is the likely cause of any warning on its trajectory's energy.", "known_errors": ["Against 15 barriers of small molecules on Ru, Rh, Ir and NiAl, derived from measurements (three are those of functionals that match molecular beams, one of them RPBE), the mean absolute error was 0.41 eV (46% of the mean size) in rev-vdW-DF2, 0.50 (55%) in r²SCAN+rVV10, 0.35 (39%) in optB88-vdW and 0.16 (18%) in RPBE. On average rev-vdW-DF2 put the 7 from the gas 0.56 eV (77%) too low, the 5 splittings on the surface 0.29 eV (31%) too low and the 3 recombinations 0.28 eV (22%) too high. In rev-vdW-DF2, 29 differences between them of over 0.2 eV (0.87 on average) were 58% off, and 86% had the right sign. So rev-vdW-DF2 missed our pass mark (0.2 eV and 25%, with differences under 50% off and 85% right in sign). RPBE met it. Trends between faces are barely tested. No measured case had a halogen, a precursor or a large ligand, or was on Mo or a silicide.", "In all 26 whole reactions that were checked against tabulated enthalpies (of metal halides, carbonyls and RuO₄), all four methods put the way from the gaseous precursor to the film too far uphill, by a mean 1.6 to 1.9 eV a molecule (47% to 57% of the mean size). Their spread doesn't show this error, and how it's shared among the steps is unknown.", "A random 162 steps were searched again on PET-MAD alone, about three times as hard and from another seed. In rev-vdW-DF2 its top was over 0.1 eV lower (about 14% of a typical barrier) in 24, and that much higher in 11. Only 10 of the lower ones were converged saddles that lead to the products, and those were at most 0.5 eV lower.", "As a test of the program alone, VASP made r²SCAN+rVV10 single points on the same structures for 1099 steps of smaller fragments without spin. Its barriers differed from our DFT code's by a mean 0.004 eV (0.6% of their mean size), and by at most 0.03."], "outcome": "On the lowest proposed path DFT found no saddle, and its start relaxed straight to the products. The top is no stationary point: DFT relaxed it with its reacting coordinates held where PET-MAD's path was highest, and with springs on any other bond within the adsorbate that was about to part.", "top_above_the_reactants_eV": {"rev-vdW-DF2": 0.48, "r²SCAN+rVV10": 0.52, "optB88-vdW": 0.53, "RPBE": 0.96, "range": "0.48 eV, 77% of their mean size (0.05 eV without RPBE)"}, "reaction_energy_eV": {"rev-vdW-DF2": -0.33, "r²SCAN+rVV10": -0.32, "optB88-vdW": -0.34, "RPBE": -0.23, "range": "0.11 eV, 36% of their mean size (0.02 eV without RPBE)", "signs": "agree"}, "rates": {"about": "By transition-state theory, at kT/h over the highest in free energy of the top and the two sides, with no tunnelling, diffusion or count of equivalent paths. Where two fragments meet, a constant is per site, and is to be multiplied by both coverages. The adsorbate's atoms vibrate harmonically on a rigid slab, with imaginary modes and those under 50 cm⁻¹ raised to that, which understates the entropy of what is loosely bound.", "°C": [200, 300, 400], "forward": {"rev-vdW-DF2_zero_point_change_to_the_top_eV": 0.0, "rev-vdW-DF2_prefactor_over_the_top_at_300_°C_per_s": "1.1e+12", "log10_rate_constant_per_s": {"rev-vdW-DF2": [7.0, 7.9, 8.5], "r²SCAN+rVV10": [6.5, 7.5, 8.2], "optB88-vdW": [6.4, 7.4, 8.1], "RPBE": [1.9, 3.7, 4.9], "range": [5.1, 4.2, 3.6], "range_without_RPBE": [0.6, 0.5, 0.4]}}, "backward": {"rev-vdW-DF2_zero_point_change_to_the_top_eV": -0.01, "rev-vdW-DF2_prefactor_over_the_top_at_300_°C_per_s": "1.4e+12", "log10_rate_constant_per_s": {"rev-vdW-DF2": [3.6, 5.1, 6.2], "r²SCAN+rVV10": [3.3, 4.9, 5.9], "optB88-vdW": [3.0, 4.6, 5.7], "RPBE": [-0.4, 1.8, 3.3], "range": [4.0, 3.3, 2.9], "range_without_RPBE": [0.6, 0.5, 0.5]}}}, "in_rev-vdW-DF2": {"apart": {"AlI2*": "Al to 2 Al; I to 1 Al", "NiCl2*": "Ni to 4 Al; Cl to 1 Al (×2)", "AlClI2*": "Al to 1 Al; I to 1 Al (×2)", "NiCl*": "Ni to 4 Al; Cl to 1 Al"}, "along_the_path": {"top": {"eV_against_the_top_on_the_structures_mesh": 0.0, "parting_Ni4–Cl5_Å": 2.27, "forming_Al1–Cl5_Å": 3.29, "bonded": "Al to 2 Al; I to 1 Al (×2); Ni to 4 Al; Cl to 1 Al (×2)"}, "after": {"eV_against_the_top_on_the_structures_mesh": -0.67, "parting_Ni4–Cl5_Å": 5.0, "forming_Al1–Cl5_Å": 2.13, "bonded": "Al to 1 Al; I to 1 Al (×2); Ni to 4 Al; Cl to 1 Al"}}, "at_the_top": {"bonds_to_the_slab_Å": {"Al1–Al(s)": [2.49, 3.11], "I2–Al(s)": [2.9], "I3–Al(s)": [2.9], "Ni4–Al(s)": [2.36, 2.38, 2.4, 2.4], "Cl5–Al(s)": [2.42], "Cl6–Al(s)": [2.28]}, "own_bonds_Å": {"Al1–I2": 2.65, "Al1–I3": 2.65, "Ni4–Cl5": 2.27, "Ni4–Cl6": 2.45}, "bader_charge_e": -3.51, "bader_charges_e": {"Al1": 0.72, "I2": -0.72, "I3": -0.72, "Ni4": -1.32, "Cl5": -0.72, "Cl6": -0.76}, "work_function_eV": {"clean": 3.87, "with_it": 4.41}, "largest_move_of_a_slab_atom_Å": 0.32, "wavenumbers_cm-1": "27 35 46 57 60 65 81 89 102 106 150 154 166 199 251 272 279 319", "structure_Å": "Al1 0.00 0.00 2.08; I2 -2.50 0.11 2.95; I3 1.22 -2.19 2.94; Ni4 4.89 0.48 1.49; Cl5 3.00 1.27 2.48; Cl6 6.25 2.31 2.40; Al(s) 1.01 -2.12 0.05; Al(s) 0.57 1.15 -0.05; Al(s) -2.52 0.01 0.06; Al(s) 6.51 -0.50 0.02; Al(s) 3.24 1.48 0.09; Al(s) 5.94 2.18 0.15; Al(s) 3.94 -1.13 0.05"}}, "run_times": ["a search for a fragment's poses with the learned potential PET-MAD (93 atoms): 393 s on 16 vCPUs (AMD EPYC).", "a search for a step's saddles with the learned potential PET-MAD (96 atoms): 2,871 s on 16 vCPUs (AMD EPYC).", "rev-vdW-DF2 search for a saddle and its ends in our DFT code, with the learned potential PET-MAD choosing the steps, 2 runs (96 atoms): 773 to 787 s each on 16 vCPUs (AMD EPYC, Intel Xeon).", "rev-vdW-DF2 relaxation of a slab in our DFT code (90 atoms): 31 s on 16 vCPUs (AMD EPYC).", "rev-vdW-DF2 single point on a slab in our DFT code, with a search for lower electronic states, 3 runs (90 to 96 atoms): 43 to 650 s each on 16 vCPUs (AMD EPYC, Intel Xeon).", "r²SCAN+rVV10 single point on a slab in our DFT code, with a search for lower electronic states, 2 runs (90 to 96 atoms): 135 to 147 s each on 16 vCPUs (AMD EPYC).", "optB88-vdW single point on a slab in our DFT code, with a search for lower electronic states, 2 runs (90 to 96 atoms): 32 s each on 16 vCPUs (AMD EPYC).", "RPBE single point on a slab in our DFT code, with a search for lower electronic states, 2 runs (90 to 96 atoms): 42 to 95 s each on 16 vCPUs (AMD EPYC, Intel Xeon).", "searches for saddles and their ends with a learned potential, and not DFT (96 atoms): 7 s on one shared H100.", "rev-vdW-DF2 force constants of an adsorbate by finite differences in our DFT code (96 atoms): 861 s on 16 vCPUs (Intel Xeon)."]}